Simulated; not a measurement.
{"formula": "VWO4", "space_group": "Cmmm", "property": "vacancy", "of": {"defect": "O vacancy", "charge": 0}, "method": {"name": "r²SCAN+U (U = 1 eV on V and 3 eV on W) supercell, relaxed in a fixed cell", "program": "dft"}, "notes": ["Those differ slightly, which adds to the error of any difference between the runs, and can by itself fail a check.", "Only the neutral defect was calculated, though in a crystal with a gap a charged one may cost less.", "An element's sites are numbered in the order in which the structure lists them.", "The values leave out spin–orbit coupling.", "The remaining notes are on the crystal's structure and ground state.", "The gap in r²SCAN+U may be too narrow, but a U on Mo or W can also open a gap in a crystal that is really a metal.", "The magnetic orders were compared without spin–orbit coupling, which is strong on W, and can change which is lowest.", "r²SCAN+U can choose the wrong magnetic order, or give one to a crystal that really has none."], "caution": "The crystal's structure or ground state is in some doubt; see the notes after the results.", "structure": {"cell": {"a": 6.41, "b": 6.487, "c": 3.152}, "sites": [["V", "2a", 0, 0, 0], ["W", "2c", 0.5, 0, 0.5], ["O", "4h", 0.2034, 0, 0.5], ["O", "4i", 0, 0.305, 0]], "relaxed_in": "r²SCAN+U (U = 1 eV on V and 3 eV on W)", "starting_structure": "a guess, made by putting other elements into another crystal's structure, and relaxing or resizing it with learned potentials"}, "values": {"formation_energy_with_its_atom_put_in_its_element_eV": null, "element_as": null, "change_of_net_moment_muB": null}, "ground_state": {"method": "r²SCAN+U", "program": "dft", "energy_above_hull_meV_per_atom": 0, "magnetic_order": "ferromagnetic"}, "notes_on_the_results": {"notes": ["Its energy isn't settled. It changes how the orbitals are filled over 5.3 Å away, so the supercell has left the crystal's state. In a supercell of 96 atoms that repeats every 11.1 Å, the calculation gave 5.78 eV for the vacancy on O1, against O₂'s fitted energy. The vacancy is set against the supercell relaxed without it, which lies 0.14 eV under the undistorted crystal. The cell's net moment changed by +2.00 μB. A lone vacancy's energy in this crystal may be very different, so nothing here counts as a value. A learned potential (PET-OMat) gave DFT its first guess.", "The remaining notes are on the crystal's structure and ground state.", "The gap depends on the magnetic order: on the k-points of the final runs in r²SCAN+U, an order with opposed spins at +10.0 meV per V or W atom has a gap about 0.6 eV wider than the given order's.", "A U works against bonds between atoms of Mo or W, and favours moments in their place. In this crystal, atoms of Mo or W have moments, and their polyhedra share edges or faces. Not all such neighbours really bond. But if these do, their moments, their couplings and the gap may be false, and a form with shorter bonds may be more stable. An oxide may also seem much more stable than it is: of 36 with such moments, the U lowered the energy above the hull in 28, and by over 100 meV per atom in 11."]}, "run_times": {"this_property": ["The learned potential PET-OMat, relaxations of a supercell with a vacancy (95 atoms, 2 defect positions): 73 s on 16 vCPUs (Intel Xeon).", "r²SCAN+U single point, 5 runs (spin-polarised): from 79 s (95 atoms, 2×2×2 k-mesh) to 7.6 min (96 atoms, 45 k-points) on 16 vCPUs (AMD EPYC), summing to 21 min.", "r²SCAN+U single point, 2 runs (6 atoms, spin-polarised): 9 s (128 k-points) and 16 s (720 k-points) on 4 vCPUs (AMD EPYC).", "r²SCAN+U relaxation in a fixed cell, 11 runs (2×2×2 k-mesh, spin-polarised): from 2.0 min (96 atoms, 5 steps) to 6.8 min (95 atoms, 18 steps) on 16 vCPUs (AMD EPYC), summing to 42 min.", "r²SCAN+U single point (95 atoms, 2×2×2 k-mesh, spin-polarised): 4.2 min on 16 vCPUs (AMD EPYC).", "Together these used 18 vCPU-hours.", "Its runs, timed or not, include those on the perfect crystal, but not any shared ones behind its element's energy."]}}